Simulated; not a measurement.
{"layers_of": "CH3O", "formula": "CH3O", "series": "Only the coverage changes.", "face": "NiSi(010)", "about": "Part of a network of reactions for the thermal atomic layer deposition of NiSi on itself. The slab was cut from the crystal at rev-vdW-DF2's lattice (a = 5.156, b = 3.364, c = 5.600 Å), and is 6.7 Å thick, with its lowest 40% of atoms held and Ni and Si outermost. In rev-vdW-DF2 its surface energy is 16% above that of the lowest face that was tried, (111), at chemical potentials midway between those of the film's equilibria with its two neighbouring solids. In rev-vdW-DF2's tests of this slab with Cl, CO and an adatom, a finer k-mesh than the energies' moved an energy of adsorption by up to 0.01 eV (0.9%), a wider cell (where the site was the same) by 0.05 eV (3.9%), and more held layers by 0.03 eV (2.3%), where the percentages are of those energies' mean size. Large adsorbates in the wide cell also shift the top atoms sideways, by up to 0.5 Å, which those tests don't cover. ", "method": "Plane-wave PAW DFT in our DFT code. rev-vdW-DF2 made the structures and vibrations, from starts that learned potentials proposed, and r²SCAN+rVV10, optB88-vdW and RPBE are single points on those structures. optB88-vdW is close kin to rev-vdW-DF2, so their agreement shows little. RPBE has no dispersion, so it binds large fragments too weakly, to the slab and to each other. A star marks what is adsorbed. Energies are electronic, with no zero-point energy unless they say so. PET-MAD ran with D3 dispersion. The slab is Ni40Si40, with its lowest 32 atoms held, in a cell of 1.16 nm² by 25 Å, with a dipole correction. Its k-mesh is 2×2 shifted for structures and 3×3 shifted for energies, which are extrapolated from a Gaussian smearing of 0.2 eV. Each energy had a search for lower electronic states. rev-vdW-DF2's also tested for a magnet, and the other methods have spin only where it found one. Each layer is the lowest that was found with every copy whole and touching the slab, and with no atom of the slab over about 1.8 Å from its site. It has to repeat with the cell, so an order that doesn't fit is missed. Copies may not come within bonding distance, of about 1.25 single bonds, except by metal, Si or B atoms, or as bare P. Nothing here tests a layer against breaking up, or against a compound of the film.", "known_errors": ["Against 9 binding energies of H, O and small molecules on Ru, Rh and Ir, derived from measurements, the mean absolute error was 0.33 eV (29% of the mean size) in rev-vdW-DF2, 0.49 (43%) in r²SCAN+rVV10, 0.33 (29%) in optB88-vdW and 0.29 (25%) in RPBE. In rev-vdW-DF2, all of them were too strong. RPBE's error is mostly that of NH₃ and two alkanes, which it binds too weakly or not at all. In rev-vdW-DF2, 7 differences between them of over 0.2 eV (0.61 on average) were 25% off, and 100% had the right sign. So rev-vdW-DF2 missed our pass mark (0.2 eV and 25%, with differences under 50% off and 85% right in sign). Trends between faces are barely tested. No measured case had a halogen, a precursor or a large ligand, or was on Mo or a compound.", "Against the 7 densest layers seen in vacuum on Ru and Rh, the mean absolute error was 0.10 of a layer (17% of the mean size) in rev-vdW-DF2, 0.14 (23%) in r²SCAN+rVV10, 0.10 (17%) in optB88-vdW and 0.08 (14%) in RPBE. Ours end where one more molecule binds by under 30 kT, partly at assumed temperatures, and Cl's and Br's were 56% and 31% too dense in rev-vdW-DF2, though slow sticking may limit the measured ones. Against 2 measured falls of binding with coverage on Ru, the mean absolute error was 0.18 eV (41% of the mean size) in rev-vdW-DF2, 0.15 (34%) in r²SCAN+rVV10, 0.18 (40%) in optB88-vdW and 0.07 (16%) in RPBE. So rev-vdW-DF2 met our pass mark (20% in the layers, and 0.2 eV and 50% in the falls). No measured case was of a large ligand, or on Mo or a compound.", "For 42 random fragments and faces, a search twice as long from another seed differed by 0.010 eV a copy on average over 216 counts (4% of their mean change with coverage), and 0.24 at worst, where no atom of the slab had moved by over 0.8 Å. Where one had, it was 0.037 eV a copy on average over 69 counts (11% of their mean change with coverage), and 0.23 at worst.", "In 54 random cases with no spin in the narrower cells, VASP's r²SCAN+rVV10 gave the changes in a copy's mean energy with coverage within 0.011 eV of this program's on average (2.4% of their mean size), and 0.05 eV at worst."], "search": "At each count the learned potential PET-MAD began 64 to 96 relaxations, of ordered and random arrangements and of changes to the lowest. Another learned potential also ranked the lowest, with short anneals. DFT relaxed up to 5 of each count, and a lower one may exist.", "reaction": "CH4(g) + H2O(g) → CH3O* + 1.5 H2(g)", "how_to_read": "A further copy's energy is the mean for those added since the row before. Structures have z from the clean slab's highest atom, and leave out H. Distances between copies leave out H. Only the last listed copy vibrates, with everything else still, and it needn't be a typical one.", "clean_face_in_rev-vdW-DF2": {"sides_Å": [[11.2, 0.0], [-5.6, 10.31]], "repeats_of_its_smallest_cell": 4, "work_function_eV": 5.01, "highest_atoms_Å": "Si 0.46 4.22 -1.63; Si 6.07 4.22 -1.63; Si 0.46 9.38 -1.63; Si 6.07 9.37 -1.63; Si 2.33 1.64 -1.63; Si 7.93 1.64 -1.63; Si 2.33 6.80 -1.62; Si -3.27 6.80 -1.63; Ni 4.52 2.54 -1.64; Ni -1.08 2.54 -1.64; Ni 4.52 7.70 -1.64; Ni -1.08 7.70 -1.64; Ni 3.88 5.13 -1.64; Ni -1.72 5.12 -1.64; Ni 3.88 10.28 -1.64; Ni -1.72 10.28 -1.65; Si 5.20 0.91 -0.01; Si -0.39 0.91 -0.01; Si 5.21 6.07 -0.01; Si -0.39 6.07 -0.01; Si 3.19 3.49 0.00; Si 8.79 3.49 0.00; Si 3.19 8.65 0.00; Si -2.41 8.65 0.00; Ni 1.06 2.65 -0.09; Ni 6.66 2.65 -0.09; Ni 1.06 7.81 -0.09; Ni 6.66 7.81 -0.09; Ni 1.74 0.07 -0.09; Ni 7.34 0.07 -0.09; Ni 1.74 5.23 -0.09; Ni 7.34 5.23 -0.09"}, "layers": [{"copies": 1, "per_nm²": 0.9, "each_further_copy_eV": {"rev-vdW-DF2": -0.18, "r²SCAN+rVV10": -0.25, "optB88-vdW": -0.28, "RPBE": 0.45, "range": "0.73 eV, 252% of their mean size (0.10 eV without RPBE)", "signs": "differ, but only by RPBE's"}, "in_rev-vdW-DF2": {"copies_by_their_bonds": {"O to 1 Si": 1}, "bonds_to_the_slab_Å": {"O–Si": "1.67"}, "mean_bader_charge_e": -0.82, "work_function_eV": 4.7, "largest_move_of_a_slab_atom_Å": 0.12, "the_last_copy's_wavenumbers_cm-1": "46 74 81 148 236 539 1016 1130 1149 1420 1439 1441 2912 2974 3022", "structure_Å": "C -6.09 6.09 2.78; O -6.71 5.77 1.52"}}, {"copies": 2, "per_nm²": 1.7, "each_further_copy_eV": {"rev-vdW-DF2": -0.18, "r²SCAN+rVV10": -0.26, "optB88-vdW": -0.3, "RPBE": 0.52, "range": "0.82 eV, 260% of their mean size (0.12 eV without RPBE)", "signs": "differ, but only by RPBE's"}, "mean_of_all_copies_eV": {"rev-vdW-DF2": -0.18, "r²SCAN+rVV10": -0.25, "optB88-vdW": -0.29, "RPBE": 0.49}, "in_rev-vdW-DF2": {"copies_by_their_bonds": {"O to 1 Si": 2}, "bonds_to_the_slab_Å": {"O–Si": "1.67"}, "to_the_nearest_other_copy_Å": "3.00", "mean_bader_charge_e": -0.81, "work_function_eV": 4.48, "largest_move_of_a_slab_atom_Å": 0.14, "the_last_copy's_wavenumbers_cm-1": "65 102 124 180 244 538 1011 1129 1148 1415 1437 1442 2910 2973 3012", "structure_Å": "C -0.22 5.70 2.79; O -1.01 5.97 1.62; C -2.53 3.12 2.73; O -1.78 3.07 1.51"}}, {"copies": 4, "per_nm²": 3.5, "each_further_copy_eV": {"rev-vdW-DF2": -0.19, "r²SCAN+rVV10": -0.3, "optB88-vdW": -0.28, "RPBE": 0.65, "range": "0.95 eV, 268% of their mean size (0.11 eV without RPBE)", "signs": "differ, but only by RPBE's"}, "mean_of_all_copies_eV": {"rev-vdW-DF2": -0.18, "r²SCAN+rVV10": -0.27, "optB88-vdW": -0.29, "RPBE": 0.57}, "in_rev-vdW-DF2": {"copies_by_their_bonds": {"O to 1 Si": 4}, "bonds_to_the_slab_Å": {"O–Si": "1.66 to 1.67"}, "to_the_nearest_other_copy_Å": "3.00 to 3.10", "mean_bader_charge_e": -0.81, "work_function_eV": 4.24, "largest_move_of_a_slab_atom_Å": 0.21, "the_last_copy's_wavenumbers_cm-1": "108 141 148 193 270 507 1053 1126 1132 1388 1404 1428 2739 2943 2997", "structure_Å": "C -2.03 6.35 2.36; O -0.80 6.07 1.72; C -0.20 10.34 2.61; O -0.97 10.78 1.49; C 4.81 3.55 2.34; O 3.57 3.37 1.68; C -0.75 3.11 2.36; O -1.97 3.32 1.68"}}, {"copies": 6, "per_nm²": 5.2, "each_further_copy_eV": {"rev-vdW-DF2": -0.17, "r²SCAN+rVV10": -0.27, "optB88-vdW": -0.3, "RPBE": 0.57, "range": "0.87 eV, 266% of their mean size (0.13 eV without RPBE)", "signs": "differ, but only by RPBE's"}, "mean_of_all_copies_eV": {"rev-vdW-DF2": -0.18, "r²SCAN+rVV10": -0.27, "optB88-vdW": -0.29, "RPBE": 0.57}, "in_rev-vdW-DF2": {"copies_by_their_bonds": {"O to 1 Si": 6}, "bonds_to_the_slab_Å": {"O–Si": "1.66 to 1.69"}, "to_the_nearest_other_copy_Å": "2.96 to 2.98", "mean_bader_charge_e": -0.82, "work_function_eV": 3.89, "largest_move_of_a_slab_atom_Å": 0.22, "the_last_copy's_wavenumbers_cm-1": "96 127 164 201 251 548 1026 1133 1151 1414 1431 1446 2894 2961 2989", "structure_Å": "C 4.85 8.89 2.34; O 3.61 8.67 1.72; C -0.75 8.88 2.34; O -1.99 8.67 1.72; C 3.08 3.05 2.65; O 3.86 3.01 1.45; C 8.68 3.04 2.65; O 9.46 3.01 1.45; C -0.14 5.49 2.69; O -0.98 5.86 1.60; C 5.46 5.49 2.69; O 4.62 5.86 1.60"}}, {"copies": 8, "per_nm²": 6.9, "each_further_copy_eV": {"rev-vdW-DF2": 0.02, "r²SCAN+rVV10": -0.06, "optB88-vdW": -0.14, "RPBE": 0.84, "range": "0.98 eV, 370% of their mean size (0.16 eV without RPBE)", "signs": "differ, but only by RPBE's"}, "mean_of_all_copies_eV": {"rev-vdW-DF2": -0.13, "r²SCAN+rVV10": -0.22, "optB88-vdW": -0.25, "RPBE": 0.64}, "in_rev-vdW-DF2": {"copies_by_their_bonds": {"O to 1 Si": 8}, "bonds_to_the_slab_Å": {"O–Si": "1.66"}, "to_the_nearest_other_copy_Å": "2.78", "mean_bader_charge_e": -0.81, "work_function_eV": 3.8, "largest_move_of_a_slab_atom_Å": 0.21, "the_last_copy's_wavenumbers_cm-1": "89 113 167 201 260 555 1042 1128 1156 1408 1425 1443 2885 2950 2980", "structure_Å": "C 5.57 0.44 2.68; O 4.72 0.81 1.60; C 2.82 3.01 2.69; O 3.68 3.39 1.61; C 8.42 3.01 2.68; O 9.28 3.39 1.61; C 2.83 8.17 2.69; O 3.68 8.54 1.61; C -0.03 5.60 2.68; O -0.88 5.97 1.60; C 5.57 5.60 2.68; O 4.72 5.97 1.60; C 5.57 10.75 2.68; O 4.72 11.12 1.60; C -2.78 8.16 2.68; O -1.92 8.54 1.61"}}, {"copies": 10, "per_nm²": 8.7, "mean_of_all_copies_eV": {"rev-vdW-DF2": 0.15, "r²SCAN+rVV10": 0.07, "optB88-vdW": 0.01, "RPBE": 1.03}, "in_rev-vdW-DF2": {"copies_by_their_bonds": {"O to 1 Si": 8, "O to 1 Ni and 1 Si": 2}, "bonds_to_the_slab_Å": {"O–Ni": "1.97 to 2.11", "O–Si": "1.66 to 1.73"}, "to_the_nearest_other_copy_Å": "2.55 to 2.69", "mean_bader_charge_e": -0.81, "work_function_eV": 3.27, "largest_move_of_a_slab_atom_Å": 1.02, "the_last_copy_is_bonded": "O to 1 Ni and 1 Si", "the_last_copy's_wavenumbers_cm-1": "195 207 217 271 330 472 1045 1114 1151 1406 1443 1455 2918 3016 3063", "structure_Å": "C 5.43 1.23 2.73; O 4.68 0.90 1.59; C -0.33 6.03 2.68; O -1.14 5.96 1.52; C 2.38 9.52 2.57; O 3.26 8.78 1.75; C -2.10 8.68 2.76; O -1.47 8.61 1.49; C 3.04 6.16 2.92; O 3.39 6.12 1.54; C 6.05 4.69 2.34; O 5.77 5.16 1.01; C 9.05 3.42 2.76; O 9.61 3.30 1.47; C 2.63 2.81 2.54; O 3.57 3.35 1.62; C -0.12 0.86 2.69; O -0.91 0.70 1.53; C 5.72 7.95 3.21; O 5.75 7.57 1.83"}}, {"copies": 11, "per_nm²": 9.5, "mean_of_all_copies_eV": {"rev-vdW-DF2": 0.3, "r²SCAN+rVV10": 0.24, "optB88-vdW": 0.15, "RPBE": 1.2}, "in_rev-vdW-DF2": {"copies_by_their_bonds": {"O to 1 Si": 9, "O to 1 Ni and 1 Si": 2}, "bonds_to_the_slab_Å": {"O–Ni": "1.96 to 2.09", "O–Si": "1.65 to 1.73"}, "to_the_nearest_other_copy_Å": "2.52 to 2.76", "mean_bader_charge_e": -0.81, "work_function_eV": 3.21, "largest_move_of_a_slab_atom_Å": 1.57, "the_last_copy_is_bonded": "O to 1 Ni and 1 Si", "the_last_copy's_wavenumbers_cm-1": "190 264 290 358 371 578 985 1109 1152 1387 1436 1451 2954 3083 3133", "structure_Å": "C 2.89 3.44 2.67; O 3.74 3.51 1.55; C 2.08 9.13 2.70; O 3.20 9.01 1.83; C 0.52 5.39 4.02; O 0.95 6.16 2.90; C -2.00 5.75 2.42; O -1.06 5.46 1.40; C 0.20 1.45 2.58; O -0.54 0.73 1.61; C -1.81 8.80 2.68; O -1.36 8.37 1.40; C 8.36 2.21 2.42; O 9.13 3.03 1.56; C 5.11 1.29 2.81; O 4.52 0.91 1.57; C 3.88 6.65 3.61; O 3.80 6.41 2.22; C 6.08 8.68 3.00; O 6.13 7.74 1.92; C 6.16 4.80 2.42; O 5.89 5.36 1.13"}}, {"copies": 12, "per_nm²": 10.4, "mean_of_all_copies_eV": {"rev-vdW-DF2": 0.43, "r²SCAN+rVV10": 0.37, "optB88-vdW": 0.28, "RPBE": 1.39}, "in_rev-vdW-DF2": {"copies_by_their_bonds": {"O to 1 Si": 6, "O to 1 Ni and 1 Si": 4, "O to 2 Si": 2}, "bonds_to_the_slab_Å": {"O–Ni": "2.00 to 2.20", "O–Si": "1.68 to 2.01"}, "to_the_nearest_other_copy_Å": "2.51 to 2.78", "mean_bader_charge_e": -0.82, "work_function_eV": 2.67, "largest_move_of_a_slab_atom_Å": 1.64, "the_last_copy_is_bonded": "O to 2 Si", "the_last_copy's_wavenumbers_cm-1": "179 270 306 333 345 493 970 1152 1168 1414 1429 1450 2960 3053 3117", "structure_Å": "C -2.84 9.71 2.65; O -2.35 8.74 1.76; C 3.00 9.39 4.29; O 2.74 9.79 2.96; C 2.97 6.30 2.74; O 3.18 6.04 1.36; C 5.74 5.18 2.53; O 5.81 5.87 1.27; C -2.50 6.27 3.01; O -2.22 6.13 1.63; C 8.41 2.83 2.52; O 9.31 3.22 1.51; C 0.07 8.22 3.18; O 0.14 7.62 1.90; C 5.63 1.20 2.65; O 4.89 0.68 1.56; C 0.23 4.79 2.51; O 0.15 5.22 1.14; C 2.94 2.72 2.61; O 3.73 3.20 1.54; C -0.37 1.14 2.57; O -1.05 0.56 1.42; C 5.54 8.53 2.38; O 4.37 8.25 1.59"}}, {"copies": 13, "per_nm²": 11.3, "mean_of_all_copies_eV": {"rev-vdW-DF2": 0.6, "r²SCAN+rVV10": 0.53, "optB88-vdW": 0.45, "RPBE": 1.6}, "in_rev-vdW-DF2": {"copies_by_their_bonds": {"O to 1 Si": 9, "O to 1 Ni and 1 Si": 3, "O to 2 Ni and 1 Si": 1}, "bonds_to_the_slab_Å": {"O–Ni": "1.93 to 2.20", "O–Si": "1.66 to 1.75"}, "to_the_nearest_other_copy_Å": "2.47 to 2.75", "mean_bader_charge_e": -0.8, "work_function_eV": 2.84, "largest_move_of_a_slab_atom_Å": 1.51, "the_last_copy_is_bonded": "O to 1 Si", "the_last_copy's_wavenumbers_cm-1": "200 232 283 328 383 500 1050 1118 1140 1426 1455 1469 2954 3035 3084", "structure_Å": "C -2.31 5.89 2.34; O -1.90 5.68 0.99; C 5.74 10.05 2.47; O 5.11 10.94 1.59; C 0.15 7.36 3.21; O 0.21 7.04 1.83; C 2.15 1.84 2.00; O 2.46 2.74 0.94; C 5.68 6.77 2.81; O 5.03 6.06 1.78; C 2.96 8.11 2.52; O 3.85 8.47 1.48; C 1.47 4.73 2.91; O 2.27 5.20 1.82; C -0.99 2.91 3.79; O -1.22 3.15 2.42; C 8.25 0.79 3.07; O 8.19 1.20 1.71; C 4.26 4.07 3.73; O 4.25 3.60 2.41; C 7.00 3.64 2.41; O 7.73 3.62 1.17; C 5.19 0.65 2.69; O 4.65 1.08 1.47; C -2.62 8.97 2.91; O -1.91 8.77 1.70"}}, {"copies": 14, "per_nm²": 12.1, "mean_of_all_copies_eV": {"rev-vdW-DF2": 0.88, "r²SCAN+rVV10": 0.83, "optB88-vdW": 0.73, "RPBE": 1.91}, "in_rev-vdW-DF2": {"copies_by_their_bonds": {"O to 1 Si": 5, "O to 2 Si": 4, "O to 1 Ni and 1 Si": 4, "O to 1 Ni": 1}, "bonds_to_the_slab_Å": {"O–Ni": "2.03 to 2.19", "O–Si": "1.66 to 1.89"}, "to_the_nearest_other_copy_Å": "2.45 to 2.82", "mean_bader_charge_e": -0.82, "work_function_eV": 2.73, "largest_move_of_a_slab_atom_Å": 1.36, "the_last_copy_is_bonded": "O to 1 Si", "the_last_copy's_wavenumbers_cm-1": "184 246 285 326 371 536 1003 1143 1147 1431 1453 1471 2991 3039 3097", "structure_Å": "C -0.36 8.49 2.36; O -1.34 8.22 1.33; C 6.18 5.09 2.09; O 5.89 5.99 0.99; C 0.24 5.11 2.16; O 0.26 6.05 1.06; C -3.43 9.30 4.04; O -3.38 9.35 2.64; C 5.18 8.17 2.49; O 4.34 8.11 1.31; C 3.89 1.01 2.80; O 4.10 0.39 1.50; C 6.71 1.53 2.61; O 6.02 2.02 1.48; C 2.66 6.60 2.64; O 3.15 5.98 1.45; C 1.03 2.58 3.69; O 1.32 2.44 2.35; C 10.45 0.73 2.51; O 9.90 0.31 1.23; C 3.63 3.92 2.99; O 3.88 3.47 1.68; C 2.38 9.28 4.04; O 2.53 9.45 2.66; C 8.93 3.39 3.00; O 9.21 3.11 1.65; C -2.57 6.48 2.95; O -2.26 5.93 1.68"}}], "denser_layers": "The search stopped once further copies bound over 3.5 eV more weakly than a lone one on PET-MAD. ", "lower_structures": ["In rev-vdW-DF2, with 13 in the cell, a start in which one of the slab's atoms left its site ended 0.45 eV a cell lower, so that layer is at best metastable.", "In rev-vdW-DF2, with 14 in the cell, a start in which one of the slab's atoms left its site ended 4.82 eV a cell lower, so that layer is at best metastable."], "whether_the_methods_agree_on_further_copies": {"margin_eV": 0.05, "on_each_member's_sign": {"agree": 0, "disagree": 5}, "on_each_pair's_order": {"agree": 4, "disagree": 0, "too_close_to_tell": 6}}, "doubts": ["Some of these results are doubtful; see the notes after them."], "notes_on_the_results": {"doubts": ["With 10, 11, 12, 13, 14 in the cell, atoms of the slab move by up to 1.6 Å, which the listed structures don't show. So those energies include a lifting of atoms or a rebuilding of the face, which wasn't searched for itself. They can lie several eV a cell above the lowest, so no further copy's energy is listed between such a row and the next."]}, "run_times": ["a search for a fragment's layers with the learned potential PET-MAD (150 atoms): 7,460 s on 16 vCPUs (Intel Xeon).", "anneals by molecular dynamics, and relaxations with a learned potential, and not DFT, 10 runs (85 to 150 atoms): 81 to 133 s each on one shared H100.", "relaxations with a learned potential, and not DFT, 10 runs (85 to 150 atoms): 2 to 5 s each on one shared H100.", "rev-vdW-DF2 relaxation of a slab in our DFT code, 43 runs (80 to 150 atoms): 40 to 987 s each on 16 vCPUs (AMD EPYC, Intel Xeon).", "rev-vdW-DF2 single point on a slab in our DFT code, with a search for lower electronic states, 12 runs (80 to 150 atoms): 38 to 545 s each on 16 vCPUs (AMD EPYC, Intel Xeon).", "r²SCAN+rVV10 single point on a slab in our DFT code, with a search for lower electronic states, 11 runs (80 to 150 atoms): 166 to 508 s each on 16 vCPUs (AMD EPYC, Intel Xeon).", "optB88-vdW single point on a slab in our DFT code, with a search for lower electronic states, 11 runs (80 to 150 atoms): 35 to 470 s each on 16 vCPUs (AMD EPYC, Intel Xeon).", "RPBE single point on a slab in our DFT code, with a search for lower electronic states, 11 runs (80 to 150 atoms): 28 to 164 s each on 16 vCPUs (AMD EPYC, Intel Xeon).", "rev-vdW-DF2 force constants of an adsorbate by finite differences in our DFT code, 10 runs (85 to 150 atoms): 440 to 1,009 s each on 16 vCPUs (AMD EPYC, Intel Xeon)."]}